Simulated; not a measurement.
{"formula": "Eu3Sb4S9", "space_group": "Pnma", "property": "a calculation that gave no result", "of": "relaxed structure and ground state", "method": {"name": "optB86b-vdW", "program": "VASP 6.6.1", "in_general": "The crystal is relaxed with density functional theory in VASP, a plane-wave PAW code, using optB86b-vdW, a nonlocal van der Waals functional, with spin. DFT starts from a learned potential's guess (PET-MAD or PET-OMat) where that lies near the starting structure, and from the starting structure too where the guess goes far. A few collinear magnetic orders are tried wherever a moment survives, and the relaxation keeps the starting symmetry unless such an order lowers it. All this is at 0 K, for perfectly ordered crystals, without zero-point energy, spin–orbit coupling or a Hubbard U. VASP gives the energies, forces and stresses, and our own optimiser moves the atoms and the cell, with the stress corrected for the finite cutoff."}, "notes": ["Its times may leave out other runs that it had begun."], "structure": {"relaxed_in": null, "starting_structure": "a measured one from the Crystallography Open Database", "before_relaxation": {"space_group": "Pnma", "cell": {"a": 16.495, "b": 4.031, "c": 23.843}, "sites": [["Eu", "4c", 0.057, 0.25, 0.2335], ["Eu", "4c", 0.1222, 0.25, 0.0543], ["Eu", "4c", 0.3259, 0.25, 0.1731], ["Sb", "4c", 0.0879, 0.25, 0.8936], ["Sb", "4c", 0.1681, 0.25, 0.5052], ["Sb", "4c", 0.2542, 0.25, 0.8208], ["Sb", "4c", 0.4714, 0.25, 0.894], ["S", "4c", 0.0394, 0.25, 0.6956], ["S", "4c", 0.1372, 0.25, 0.3486], ["S", "4c", 0.2498, 0.25, 0.59], ["S", "4c", 0.2533, 0.25, 0.9647], ["S", "4c", 0.2971, 0.25, 0.7237], ["S", "4c", 0.3653, 0.25, 0.3006], ["S", "4c", 0.4369, 0.25, 0.0672], ["S", "4c", 0.4384, 0.25, 0.4635], ["S", "4c", 0.4481, 0.25, 0.6381]]}}, "notes_on_the_results": {"notes": ["It was stopped before it finished."]}, "run_times": {"this_calculation": ["The learned potential PET-OMat, first guess at the structure, which DFT may not use (64 atoms): 12 s on 4 vCPUs (AMD EPYC).", "VASP, optB86b-vdW single point, 2 runs (64 atoms, 6 k-points, spin-polarised, light settings): 56 min to 3.0 h each on 32 vCPUs (AMD EPYC).", "The learned potential PET-OMat, finite-difference Hessian to precondition DFT's relaxation, 2 runs (64 atoms): 16 s each on 4 vCPUs (Intel Xeon).", "VASP, optB86b-vdW relaxation, unfinished, 2 runs (64 atoms, spin-polarised): 10 h (12 k-points) and 10 h (8 k-points) on 32 vCPUs (AMD EPYC).", "Together these used 765 vCPU-hours."]}}